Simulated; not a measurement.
{"property": "migration barrier of a dopant or an impurity", "host": "Al2O3", "host_structure": "θ-phase", "guest": "Sb", "defect": "interstitial Sb", "charge": 5, "unpaired_electrons": 0, "choice_of_charge": "A rough first look in r²SCAN tried the charges +5, +3, +1 and −1. This one was taken as the lowest of those over part of the gap. It needn't be the stable one at a given Fermi level.", "definition": "The highest point of the lowest path that was found on which the guest can travel without end in at least one direction, counted from the defect's lowest form (a form is a relaxed local minimum), at a fixed charge and spin. As for diffusion in equilibrium, the path needn't pass through that form, though a guest that starts there has to get out of it first. The guest may take a host atom's site while that atom stays beside it (within 3.3 Å for the lowest form, unless the path has a lower one, and about 4.7 Å on the way, or 0.3 Å more in the larger cell). It leaves out the energy to form the defect, and any trapping at others.", "method": "Plane-wave PAW DFT in our DFT code, on the host's r²SCAN lattice, with the supercell fixed and all atoms free. Forms were relaxed from many starts and joined by climbing-image elastic bands, in r²SCAN at 420 eV, in 100 sites with one mean-value k-point. The search then went on from its low forms and hops in 240 sites with the Γ point. In all it took 335 relaxations and 344 bands in r²SCAN. r²SCAN's barrier is from single points on the deciding structures, at 520 eV with one mean-value k-point. HSE06's adds to each of those the change from r²SCAN to HSE06 in the 100-site cell, where both relaxed the forms and the bands. HSE06 had no search of its own. The barrier has no spin polarisation. Single points at 420 eV, with the searches' k-points, then tested the lowest form and the highest saddle against r²SCAN's triplet and, if that lay under 2.5 eV above, against a start with opposite spins. Warnings about magnetism can come from those. A charged cell has a uniform background, and no correction, which would nearly cancel in a barrier. There is no zero-point, thermal, spin–orbit or added dispersion term.", "known_errors": "Against measured barriers of interstitials, r²SCAN missed 13 in covalent semiconductors, mostly silicon, by 0.11 eV on average (at worst 0.75 too low); 5 of H, Li and He in TiO₂, SnO₂ and In₂O₃ by 0.42 eV on average (at worst 1.15 too low); and 10 loosely measured ones, most in nitrides, by 0.43 eV on average (at worst 1.15 too low). HSE06 did about as well. None was of a halogen or in HfO₂, ZrO₂ or Al₂O₃, and a measured barrier can include trapping or be along a harder direction. The search can miss a lower form or path. A second one, with other random starts and twice the effort, moved 3 of 97 barriers by over 0.1 eV. VASP, on the same structures, came within 0.02 eV of 18 r²SCAN barriers of closed-shell defects in hosts with a gap, on average, and 0.11 at worst.", "migration_barrier_eV": {"r2SCAN": 2.69, "HSE06": 2.8}, "r2SCAN_barrier_is_for_travel": "along [0 1 0]", "directions": {"about": "These are r²SCAN's as relaxed, and those by extent count from form A. Directions and planes are in the conventional cell, and stand for their equivalents, which together may span more dimensions than one path does. All but the lowest had a lighter search, and so are upper bounds.", "r2SCAN_barriers_by_extent_of_travel_eV": {"along [0 1 0]": 2.69, "within the (1 0 0) plane": 3.34, "in all three dimensions": 3.5}, "if_it_never_rests_on_a_host_site": {"r2SCAN_barrier_eV": 2.09, "from_a_form_whose_r2SCAN_energy_is_eV": 0.61, "which_is": "Sb between the sites, with a displaced Al atom 3.0 Å from it. Nearest to the guest are 6 O at 1.91 to 2.09 Å."}}, "path": {"about": "Structures and energies here are r²SCAN's as relaxed, before the final single points, and energies count from form A. A letter stands for all of a form's copies by symmetry, and a hop may be taken either way. Up to five of the lowest forms are listed, with those on the path. Other atoms than those named may lie well off their sites.", "forms": {"A": {"r2SCAN_energy_eV": 0.0, "is": "Sb on a site of Al, with a displaced Al atom 2.8 Å from it. Nearest to the guest are 6 O at 1.94 to 2.01 Å."}, "B": {"r2SCAN_energy_eV": 0.05, "is": "Sb on a site of Al, with a displaced Al atom 2.9 Å from it. Nearest to the guest are 6 O at 1.94 to 2.01 Å."}, "C": {"r2SCAN_energy_eV": 0.61, "is": "Sb between the sites, with a displaced Al atom 3.0 Å from it. Nearest to the guest are 6 O at 1.91 to 2.09 Å."}, "D": {"r2SCAN_energy_eV": 0.91, "is": "Sb on a site of Al, with a displaced Al atom 2.9 Å from it. Nearest to the guest are 6 O at 1.93 to 2.06 Å."}, "E": {"r2SCAN_energy_eV": 1.02, "is": "Sb on a site of Al, with a displaced Al atom 2.8 Å from it. Nearest to the guest are 6 O at 1.93 to 2.05 Å."}, "F": {"r2SCAN_energy_eV": 1.68, "is": "Sb between the sites, with a displaced Al atom 3.0 Å from it. Nearest to the guest are 6 O at 1.89 to 2.11 Å."}, "G": {"r2SCAN_energy_eV": 2.07, "is": "Sb 0.9 Å from a site of Al, with a displaced Al atom 2.7 Å from it. Nearest to the guest are 6 O at 1.81 to 2.10 Å."}, "H": {"r2SCAN_energy_eV": 2.21, "is": "Sb between the sites. Nearest to the guest are 6 O at 1.90 to 2.09 Å."}, "I": {"r2SCAN_energy_eV": 2.46, "is": "Sb between the sites, with a displaced Al atom 2.9 Å from it. Nearest to the guest are 5 O at 1.84 to 2.03 Å and 1 O at 2.26 Å."}}, "hops": [{"hop": 1, "between": ["H", "C"], "largest_moves": "Al by 1.3 Å and Al by 1.2 Å", "r2SCAN_energies_along_it_eV": [2.21, 2.23, 1.8, 1.64, 1.18, 0.61]}, {"hop": 2, "between": ["C", "F"], "largest_moves": "Al by 1.2 Å and Al by 1.1 Å", "r2SCAN_energies_along_it_eV": [0.61, 0.85, 1.52, 1.65, 1.71, 1.89, 1.68]}, {"hop": 3, "between": ["F", "I"], "largest_moves": "Al by 1.2 Å and Sb by 0.4 Å", "r2SCAN_energies_along_it_eV": [1.68, 2.0, 2.69, 2.54, 2.46], "is_the_highest": true}, {"hop": 4, "between": ["G", "I"], "largest_moves": "Sb by 0.9 Å", "r2SCAN_energies_along_it_eV": [2.07, 2.66, 2.56, 2.5, 2.46]}], "a_sequence_of_hops_that_repeats": [1, 1, 2, 3, 4, 4, 3, 2], "at_the_highest_saddle": "Nearest to the guest are 5 O at 1.85 to 2.01 Å and 1 O at 2.25 Å."}, "r2SCAN_as_relaxed_by_sites_in_the_supercell_eV": {"100": 2.98, "240": 2.69, "100, for the larger cell's form and saddle": 2.8}, "structures": {"about": "The cells are the host's r²SCAN ones. The atoms are those within 4.5 Å of the guest, in Å from it, as r²SCAN relaxed them. The saddle needn't lie beside the lowest form.", "space_group": "C2/m (12)", "conventional_cell_ang": [[11.807, 0.0, 0.0], [0.0, 2.909, 0.0], [-1.365, 0.0, 5.451]], "supercell_ang": [[2.729, 8.728, -10.903], [2.729, -8.728, -10.903], [-13.171, 0.0, 5.451]], "lowest_form": ["Sb 0.00 0.00 0.00", "O 0.24 -1.52 -1.18", "O 0.30 1.47 -1.26", "O 1.89 0.01 0.53", "O -1.88 -0.09 -0.60", "O -0.19 1.47 1.31", "O -0.16 -1.47 1.36", "Al -1.47 -1.57 -1.76", "Al -0.03 3.01 -0.11", "Al 1.74 1.50 1.98", "Al 0.02 -3.05 -0.02", "Al 1.73 -1.53 2.01", "O -2.40 -0.01 2.13", "Al -2.84 1.43 -0.74", "Al -0.11 1.36 -2.99", "Al 3.20 -0.01 -0.76", "O 1.38 0.00 3.01", "Al -1.55 -1.48 2.54", "Al -1.55 1.46 2.56", "O -1.10 -0.17 -3.16", "O 1.79 2.88 0.53", "O -1.80 -2.88 -0.55", "O -1.86 2.86 -0.44", "O 1.82 -2.90 0.56", "O 2.69 -0.01 -2.43", "O -3.17 -1.48 -2.46", "O -3.22 1.41 -2.45", "Al 3.09 2.90 -0.73", "Al 3.10 -2.93 -0.71", "O 4.06 1.47 -0.43", "O 4.06 -1.48 -0.43", "O -1.10 -2.79 -3.18", "O -4.12 1.38 0.51", "O -2.42 -2.94 2.16", "O -2.43 2.91 2.19", "O -1.05 2.83 -3.23", "O 3.54 1.46 2.22", "O 3.53 -1.47 2.22", "O 1.32 2.93 3.04", "O 1.35 -2.96 3.05"], "highest_saddle": ["Sb 0.00 0.00 0.00", "O -0.44 1.08 1.44", "O -0.50 -1.59 1.01", "O 1.93 -0.26 0.19", "O 0.36 1.03 -1.63", "O -1.80 -0.32 -0.84", "O 0.42 -1.60 -1.53", "Al -1.23 -2.03 -1.02", "Al -0.88 -0.34 2.65", "Al -1.55 1.21 -2.17", "Al 2.47 1.22 -1.13", "O -1.84 2.43 -0.83", "Al 2.46 -0.35 1.99", "O 1.97 2.51 0.08", "Al 2.35 -1.87 -1.09", "Al 0.67 -0.34 -3.15", "O 1.04 -0.38 3.05", "O -2.62 -0.35 2.07", "O 2.44 -0.33 -2.35", "O -1.19 -0.27 -3.26", "Al -0.79 2.62 2.47", "O 1.96 -3.23 0.08", "Al -3.77 -0.38 -0.99", "Al 2.36 2.57 1.81", "Al -0.87 3.87 -0.45", "O -1.95 -3.48 -0.65", "O 3.32 1.13 2.10", "O -0.95 1.11 3.83", "O 1.05 2.55 3.05", "Al -3.57 1.11 1.80", "O -4.01 1.08 0.09", "O -0.46 3.97 1.26", "O -2.61 2.55 2.07", "Al 0.68 2.69 -3.15", "Al -0.78 -3.35 2.47", "O -0.96 -1.84 3.74", "O 2.44 2.55 -2.43", "O -3.41 1.09 -2.39", "O -1.16 2.54 -3.31", "O 3.33 -1.83 2.08", "O 0.46 3.97 -1.69", "O -3.93 -1.83 0.09", "O 4.18 1.10 -0.69", "Al -3.55 -1.82 1.82", "O 0.97 1.14 -4.16", "Al 2.37 -3.28 1.79"]}, "warnings_in_any_run_including_those_set_aside": {"cutoff_below_recommended": "The cutoff of 420 eV is below the recommended 500 eV.", "barrier_in_doubt": "The path is highest at an end point, so it has no barrier, to the accuracy of force_tolerance.", "neb_end_point": "The first end point is at least 0.512 eV higher than another geometry on the same side of the energy maximum, so the barrier from this end point is underestimated."}, "run_times": ["a first look at one charge, with several r²SCAN relaxations side by side, in our DFT code (101 atoms): 155 s on 16 vCPUs (AMD EPYC).", "a stretch of the search, which is many r²SCAN relaxations and elastic bands, in our DFT code, 6 runs (101 to 241 atoms): 1,193 to 6,300 s each on 16 vCPUs (AMD EPYC).", "r²SCAN single point, in our DFT code, 2 runs (101 atoms): 14 to 20 s each on 16 vCPUs (AMD EPYC).", "r²SCAN single point, at the higher cutoff and on the finer mesh, in our DFT code, 4 runs (241 atoms): 30 to 37 s each on 16 vCPUs (AMD EPYC).", "relaxations in r²SCAN and then in HSE06, in our DFT code, 2 runs (101 atoms): 46 to 74 s each on 16 vCPUs (AMD EPYC).", "elastic bands in r²SCAN and then in HSE06, with their ends' relaxations, in our DFT code, 2 runs (101 atoms): 193 to 209 s each on 16 vCPUs (AMD EPYC).", "HSE06 single point, in our DFT code (101 atoms): 47 s on 16 vCPUs (AMD EPYC).", "r²SCAN single points that test a closed shell against spin-polarised states, in our DFT code, 3 runs (101 to 241 atoms): 39 to 84 s each on 16 vCPUs (AMD EPYC)."]}